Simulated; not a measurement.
{"formula": "Ca2Fe2Si5O14(OH)", "space_group": "P-1", "property": "band gap", "method": {"name": "HSE06, without phonons or spin–orbit coupling", "program": "dft", "known_error": "In our tests on 44 magnetic insulators of 3d metals, HSE06 missed the measured gap, mostly an edge of absorption, by 0.7 eV on average, and was usually too wide."}, "notes": ["Whether the gap is direct is judged in the zone of the magnetic cell, which is twice as large as the crystal's primitive cell and folds its bands.", "The remaining notes are on the crystal's structure and ground state.", "r²SCAN+U can choose the wrong magnetic order, or give one to a crystal that really has none."], "values": {"band_gap_eV": 1.56, "gap_type": "direct", "least_direct_gap_eV": 1.56, "sizes_of_the_largest_moments_within_atomic_spheres_μB": {"Fe": 4.05, "O": 0.1}}, "structure": {"cell": {"a": 6.716, "b": 7.475, "c": 11.619, "alpha": 104.12, "beta": 91.69, "gamma": 93.82}, "sites": [["Ca", "2i", 0.1414, 0.2806, 0.4421], ["Ca", "2i", 0.3008, 0.7387, 0.022], ["Fe", "2i", 0.0588, 0.0952, 0.1438], ["Fe", "2i", 0.1842, 0.5467, 0.7355], ["H", "2i", 0.4772, 0.3865, 0.5951], ["Si", "2i", 0.1063, 0.8272, 0.3352], ["Si", "2i", 0.211, 0.3063, 0.9464], ["Si", "2i", 0.3106, 0.4877, 0.2144], ["Si", "2i", 0.341, 0.7875, 0.553], ["Si", "2i", 0.4256, 0.9605, 0.8142], ["O", "2i", 0.0281, 0.1794, 0.9776], ["O", "2i", 0.0564, 0.0105, 0.2971], ["O", "2i", 0.082, 0.3041, 0.6423], ["O", "2i", 0.1251, 0.3731, 0.2564], ["O", "2i", 0.1571, 0.4691, 0.8854], ["O", "2i", 0.1833, 0.6298, 0.5793], ["O", "2i", 0.2263, 0.8955, 0.467], ["O", "2i", 0.2488, 0.8163, 0.8395], ["O", "2i", 0.2502, 0.7045, 0.2366], ["O", "2i", 0.3395, 0.4261, 0.0696], ["O", "2i", 0.3643, 0.0483, 0.1201], ["O", "2i", 0.3727, 0.1775, 0.8711], ["O", "2i", 0.4352, 0.9332, 0.6713], ["O", "2i", 0.4655, 0.3026, 0.5124], ["O", "2i", 0.4786, 0.5204, 0.7192]], "relaxed_in": "r²SCAN+U (U = 2.5 eV on Fe)", "starting_structure": "a calculated one from the Materials Project"}, "ground_state": {"method": "r²SCAN+U", "program": "dft", "energy_above_hull_meV_per_atom": 1, "band_gap_eV": 1.01, "magnetic_order": "antiferromagnetic"}, "run_times": {"this_property": ["HSE06 single point with band energies (100 atoms, 6 k-points, bands at 3 k-points, spin-polarised): 2.7 min on 32 vCPUs (AMD EPYC)."]}}